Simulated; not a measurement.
{"formula": "AlWO4", "space_group": "P2_1/c", "property": "lattice thermal conductivity", "of": {"temperature_K": 300}, "method": {"name": "the phonons' Boltzmann equation with three-phonon, four-phonon and isotope scattering but none by spins, and wave-like tunnelling between branches, on forces from r²SCAN+U", "program": "The DFT code, phono3py 4.13 and FourPhonon 1.3, with our own scripts for the force constants", "known_error": "Our test against measurement left out runs that failed such a check."}, "notes": ["Those differ slightly, which adds to the error of any difference between the runs, and can by itself fail a check.", "The crystal is taken as perfectly ordered, and any mixing of its elements on one kind of site, as in a solid solution, would usually lower the conductivity, and greatly if their masses differ widely.", "The forces are those of the antiferromagnetic state that was calculated, at 0 K. Heat that the spins carry is left out, and so is their scattering of phonons. That scattering would lower the lattice's part, above all where the spins are disordered. In our test at 300 K, MnF₂, MnO and MnTe, and NiO and Fe₂O₃ with a U, came out at 0.7 to 1.4 times their measured conductivities, but Cr₂O₃ at 3.4 times.", "Wavevectors q are in the reciprocal axes of the conventional cell.", "The values leave out spin–orbit coupling.", "The remaining notes are on the crystal's structure and ground state.", "The gap in r²SCAN+U may be too narrow, but a U on Mo or W can also open a gap in a crystal that is really a metal.", "The magnetic orders were compared without spin–orbit coupling, which is strong on W, and can change which is lowest.", "r²SCAN+U can choose the wrong magnetic order, or give one to a crystal that really has none.", "A U can give moments to a compound with one d electron that really has none, as it does the metal SrVO₃, and VO₂, whose ions really pair."], "caution": "Some of these results are doubtful; see the notes after them.", "structure": {"cell": {"a": 5.405, "b": 4.499, "c": 5.431, "beta": 112.84}, "sites": [["Al", "2a", 0, 0, 0], ["W", "2d", 0.5, 0, 0.5], ["O", "4e", 0.1468, 0.197, 0.3392], ["O", "4e", 0.3404, 0.6929, 0.64]], "relaxed_in": "r²SCAN+U (U = 3 eV on W)", "starting_structure": "a calculated one from the Alexandria database"}, "values": {"conductivity_W_per_m_K": null}, "ground_state": {"method": "r²SCAN+U", "program": "dft", "energy_above_hull_meV_per_atom": 51, "magnetic_order": "antiferromagnetic"}, "notes_on_the_results": {"notes": ["The conductivity isn't settled, since the fitted force constants miss the cubic forces by 31.4%, where the limit is 25%. That is a failure of the fit, which in a magnet or a metal can come of the electrons changing their state as the atoms move.", "The solution itself came to 14.3 W/(m K), as a mean over directions. That and the figures below may be far off, and count as no values. The force constants were fitted to the forces in 56 randomly displaced supercells, with Born charges found by perturbation theory with PBEsol+U, on the crystal as relaxed in that, with a U of 6.2 eV on W.", "By direction, the solution came to 11.8 W/(m K) along a, 12.6 along b and 17.0 along c, and its principal values are 11.8, 12.6 and 18.4. The lowest lies 5° from a.", "The heat capacity is 2.88 MJ/(m³ K). In displacements as large as classical thermal motion's, the cubic forces are 14% of the harmonic ones. The strongest bonds set that figure, which says little of a loosely held atom. Over all the modes, most of which carry little heat, the phonons' widths are on average 1.5% of their frequencies. Four-phonon collisions make 3% of the scattering of those that carry the heat.", "Half of the heat is carried by phonons below 95 cm⁻¹, and nine tenths below 241, in a spectrum that reaches 878. Half is carried by free paths of over 30 nm, in modes that hold 1.8% of the heat capacity. Half is carried by phonons that are faster than 3.5 km/s, and half by those that live longer than 8.8 ps. These medians follow whichever modes still carry the heat, so more scattering can raise them.", "By frequency, in steps of 50 cm⁻¹ from zero, the shares of the heat are 14, 39, 23, 9, 5, 3 and 2%, with 4% above 350. By branch, counted from the lowest at each wavevector, the first 6 carry 30, 21, 23, 4, 5 and 3%, and the other 30 together 14%.", "These are the 8 modes with the largest shares of the heat on this mesh of 729 wavevectors, each with its number of equivalent wavevectors, its frequency, speed and lifetime, and their joint share: branch 3 at q = (1/9, 0, 0), ×2, 57 cm⁻¹, 7.5 km/s, 51 ps, 3.2%; branch 3 at q = (0, 0, 1/9), ×2, 58 cm⁻¹, 7.6 km/s, 47 ps, 3.0%; branch 1 at q = (0, 1/9, 0), ×2, 37 cm⁻¹, 4.3 km/s, 83 ps, 2.2%; branch 1 at q = (1/9, 0, −1/9), ×2, 37 cm⁻¹, 4.4 km/s, 85 ps, 1.9%; branch 1 at q = (1/9, 1/9, 0), ×4, 40 cm⁻¹, 3.8 km/s, 59 ps, 1.8%; branch 1 at q = (0, 0, 1/9), ×2, 31 cm⁻¹, 4.3 km/s, 78 ps, 1.6%; branch 3 at q = (0, 1/9, 0), ×2, 53 cm⁻¹, 6.2 km/s, 28 ps, 1.5%; branch 3 at q = (0, 1/9, 1/9), ×4, 83 cm⁻¹, 7.1 km/s, 14 ps, 1.4%. The modes nearest Γ also stand for the longer waves that the mesh misses, so their shares, and those of the lowest frequencies, depend on the mesh.", "It would be 3% higher without four-phonon scattering, 1% higher with one isotope of each element, and 1% higher by relaxation times. Tunnelling between modes gives 3% of it, or 0.41 W/(m K), which is left out of the shares of the heat above. Our own correction for the longest sound waves, which phono3py's mesh samples poorly, gives 12% of the conductivity. In grains of 100 nm, whose walls scatter every phonon, it is 9.41 W/(m K), or 66% as much. Of the heat in those grains, tunnelling aside, half is carried below 116 cm⁻¹ and nine tenths below 290, and the lowest three branches carry 62%. With the bulk crystal's tunnelling, the conductivity within such a grain is 7.44 W/(m K) along a, 8.36 along b and 11.8 along c. Tunnelling isn't calculated again for the mean values without four-phonon scattering, with one isotope of each element and in grains, but is held at 0.41 W/(m K).", "By the fitted force constants, the lowest optical mode at Γ is 123 cm⁻¹, with 86% of its kinetic energy on W; and the lowest mode of the waves that double the cell, at q = (1/2, 1/2, 1/2), is 76 cm⁻¹, with 91% of its kinetic energy on W.", "A separate calculation of its harmonic spectrum, by frozen waves, found no imaginary mode at its own wavevectors.", "The remaining notes are on the crystal's structure and ground state.", "The crystal lies 51 meV per atom above another structure of this formula, a measured one (COD 1544388) in space group C2/m."]}, "run_times": {"this_property": ["Drawing of randomly displaced supercells: 3 s on 4 vCPUs (Intel Xeon).", "r²SCAN+U single point, 61 runs (spin-polarised): from 45 s (72 atoms, 12 k-points) to 5.6 min (120 atoms, 18 k-points) on 16 vCPUs (AMD EPYC), summing to 2.0 h.", "r²SCAN+U single point, with its SCF unconverged (120 atoms, 6 k-points, spin-polarised): 17 min on 16 vCPUs (AMD EPYC).", "r²SCAN+U single point (120 atoms, 6 k-points, spin-polarised): 15 min on 32 vCPUs (AMD EPYC).", "PBEsol+U single point, 4 runs (24 atoms, spin-polarised): from 9 s (24 k-points, light settings) to 19 s (50 k-points) on 4 vCPUs (AMD EPYC), summing to 59 s.", "PBEsol+U single point (24 atoms, 144 k-points, spin-polarised): 13 s on 16 vCPUs (AMD EPYC).", "PBEsol+U search for the lowest filling of the orbitals, 2 runs (24 atoms, 12 k-points, spin-polarised, light settings): 15 to 57 s each on 4 vCPUs (AMD EPYC).", "PBEsol+U relaxation (24 atoms, 50 k-points, spin-polarised, 5 steps): 20 s on 16 vCPUs (AMD EPYC).", "PBEsol+U single point with band energies, 2 runs (24 atoms, 144 k-points, spin-polarised): 13 s (bands at 21 k-points) and 25 s (bands at 92 k-points) on 16 vCPUs (AMD EPYC).", "PBEsol+U DFPT permittivity and Born charges with their ground state (24 atoms, 60 k-points, 256-point k-mesh for the field's response in a reduced basis, spin-polarised): 3.1 min on 16 vCPUs (AMD EPYC).", "phono3py and FourPhonon, phonon Boltzmann transport with three-phonon scattering and randomly sampled four-phonon processes, after a fit of force constants to given forces (12 atoms, 729 three-phonon q-points): 7.3 min on 16 vCPUs (AMD EPYC).", "Together these used 48 vCPU-hours."]}}